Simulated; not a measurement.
{"formula": "Y4P3S", "space_group": "I4/mmm", "property": "plasma frequency and Fermi velocity", "method": {"name": "r²SCAN", "program": "The DFT code and BoltzTraP2 26.3.1", "known_error": "In our tests on 28 metals, its plasma frequencies missed the measured ones by 13% in the median and were mostly too high, most of all in the magnets Fe and FeSn, at 1.7 and 2.6 times the measured."}, "notes": ["BoltzTraP2 interpolated the bands from 114 irreducible k-points. The sums over the Fermi surface are at 300 K, without spin–orbit coupling. The plasma frequency is Drude's, unscreened. All electrons are taken to have one mean free path λ, which isn't calculated. Correlations that make electrons heavier are left out."], "structure": {"cell": {"a": 5.642, "c": 11.279}, "sites": [["Y", "4c", 0, 0.5, 0], ["Y", "4e", 0, 0, 0.2468], ["P", "2a", 0, 0, 0], ["P", "4d", 0, 0.5, 0.25], ["S", "2b", 0, 0, 0.5]], "relaxed_in": "r²SCAN", "starting_structure": "a calculated one from the Alexandria database"}, "values": {"plasma_frequency_eV": 3.89, "rms_fermi_velocity_1e5_m_per_s": 8.08, "resistivity_times_mean_free_path_1e-16_ohm_m2": 26.3, "lowest_plasma_frequency_eV": 3.75, "highest_plasma_frequency_eV": 3.97, "resistivity_times_mean_free_path_along_best_axis_1e-16_ohm_m2": 25.1, "resistivity_times_mean_free_path_along_worst_axis_1e-16_ohm_m2": 29.3}, "ground_state": {"method": "r²SCAN", "program": "dft", "energy_above_hull_meV_per_atom": 0, "magnetic_order": "none"}, "notes_on_the_results": {"notes": ["The plasma frequency is 3.97 eV in the ab plane and 3.75 along c, with a root mean square of 3.89. On their own k-mesh, these sums have 0.20 states per eV and atom at the Fermi level.", "The resistivity times λ is 25.1 × 10⁻¹⁶ Ω m² in the ab plane and 29.3 along c, with a harmonic mean of 26.3."]}, "run_times": {"this_property": ["r²SCAN single point with band energies, 2 runs (8 atoms, 245 k-points): 15 s (bands at 46 k-points) and 21 s (bands at 114 k-points) on 4 vCPUs (AMD EPYC).", "r²SCAN single point with band energies (8 atoms, 245 k-points, bands at 320 k-points): 11 s on 16 vCPUs (AMD EPYC).", "BoltzTraP2, band interpolation and Boltzmann transport, 2 runs (8 atoms, 4 bands): 7 s (46 irreducible k-points) and 7 s (114 irreducible k-points) on 4 vCPUs (Intel Xeon).", "Together these used 6.3 vCPU-minutes."]}}